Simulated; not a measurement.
{"formula": "K3Cr2VTe6", "space_group": "C2/m", "property": "magnetic ground state among collinear orders", "method": {"name": "r²SCAN+rVV10", "program": "dft", "known_error": "On metals of V to Ni other than oxides and halides in our tests, it told rightly whether a magnet has a net moment or is an antiferromagnet in 82 of 96, made strong magnets' net moments 14% too large on average, and gave moments to 13 of 22 that have no magnetic order. Its competing phases and elements may have used any of our builds. Put on one zero, their energies agreed within 0.13 meV per atom in nine of ten, but about one magnetic run in fifty ended in another state."}, "notes": ["The moments are spins alone, and a site's is that within a sphere whose radius is about 0.4 of its atom's shortest bond.", "A label such as Te1 counts that element's sites, in the structure's order.", "The values with spin–orbit coupling rest on a further run, with no atom moved and the spins started along c. All the others leave it out.", "The polarisation is averaged over about 0.1 eV.", "Moments that are too large can reverse the polarisation's sign, as they do in iron.", "In our tests, without rVV10, r²SCAN made most magnetic metals' net moments too large, a few by over half. A weak moment can be several times too large, and even a large one may not be real."], "caution": "Some of these results are doubtful; see the notes after them.", "structure": {"cell": {"a": 7.17, "b": 12.241, "c": 8.294, "beta": 106.33}, "sites": [["K", "2a", 0, 0, 0], ["K", "4g", 0, 0.3346, 0], ["Cr", "4h", 0, 0.1667, 0.5], ["V", "2d", 0, 0.5, 0.5], ["Te", "4i", 0.2246, 0, 0.6849], ["Te", "8j", 0.2309, 0.3327, 0.6853]], "relaxed_in": "r²SCAN+rVV10", "starting_structure": "a calculated one from the Alexandria database"}, "values": {"magnetic_order": "ferromagnetic", "kind_of_order_is_decided_in_this_method": false, "net_moment_μB_per_formula_unit": 8.01, "magnetisation_T": 0.27, "site_moments_μB": {"Cr": 3.24, "V": 2.16, "Te1": -0.15, "Te2": -0.14}, "spin_polarisation_at_fermi_level_percent": 91, "with_spin_orbit": {"sizes_of_spin_moments_μB": {"Cr": 3.26, "V": 2.26, "Te": 0.15}, "net_spin_moment_μB_per_formula_unit": 8.17}, "without_it_on_the_same_k_points": {"sizes_of_spin_moments_μB": {"Cr": 3.25, "V": 2.19, "Te": 0.15}, "net_spin_moment_μB_per_formula_unit": 8.02}, "list_of_orders": [{"order": "parallel spins", "energy_meV_per_magnetic_atom": 0}, {"order": "spins opposed in none of the Cr–V pairs at 4.08 Å, none of the Cr–Cr pairs at 4.08 Å and all at 8.29 Å", "energy_meV_per_magnetic_atom": 0.5}, {"order": "spins opposed in all of the Cr–V pairs at 4.08 Å, none of the Cr–Cr pairs at 4.08 Å and none at 8.29 Å", "energy_meV_per_magnetic_atom": 28}, {"order": "Cr opposed to V (spins opposed in all of the Cr–V pairs at 4.08 Å, none of the Cr–Cr pairs at 4.08 Å and none at 8.29 Å)", "energy_meV_per_magnetic_atom": 56}]}, "ground_state": {"method": "r²SCAN+rVV10", "program": "dft", "energy_above_hull_meV_per_atom": 4}, "notes_on_the_results": {"notes": ["By their coarse meshes of k-points, the list's energies can be several meV off.", "The magnetic order is undecided, since the lowest states are too close to rank with confidence. One of them has opposed spins and no net moment, and the values are for another.", "This is the lowest state found from 15 collinear starts. The list's distances and energies, per Cr or V atom, are from rougher runs with fewer k-points, on the structure relaxed from parallel spins. With the full k-points, and relaxed only where that promised a gain, the best other state lies 0.6 meV per Cr or V atom higher. The list leaves out further states, from +29 up.", "The ground state's Fermi level lies about 0.3 eV below a gap of about 0.5 eV, with 1 hole between them for every 12 atoms. The minority spin has a gap of 1.32 eV, with the Fermi level within 0.05 eV of its lower edge.", "Spin–orbit coupling takes the ground state's density of states at the Fermi level from 0.22 to 0.30 per eV per atom."]}}